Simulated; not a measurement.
{"formula": "Co9FeO20", "space_group": "P-1", "property": "electric field gradients and quadrupole couplings", "method": {"name": "r²SCAN+U+rVV10 (U = 2.3 eV on Co and 2.5 eV on Fe)", "program": "dft", "known_error": "In our tests on 74 crystals, none a known magnet or with a U, 83 quadrupole couplings lay typically 10% from the measured ones, but small ones can be far off, and in four salts with nearly degenerate d orbitals Fe's Mössbauer splittings were mostly 1.6 to 3 times too large."}, "notes": ["The gradients are for atoms at rest. Vzz is the tensor's principal value of largest size. A coupling is the size of eQVzz/h, for the isotope's tabulated quadrupole moment Q (Stone, IAEA, INDC(NDS)-0833, 2021). A site's number counts its element's sites in the structure's order.", "The gradients are those of the magnetic state, whose order, uneven filling of the orbitals or slight distortion can give a site a gradient or an asymmetry that the structure's symmetry forbids. Where it makes a site's atoms differ, the largest is given. An NQR line leaves out the hyperfine field of that order, which would split it.", "The remaining notes are on the crystal's structure and ground state.", "In our tests on oxides, the gap in r²SCAN with a U missed measured ones by 0.5 eV on average, and was about as often too wide as too narrow.", "r²SCAN+U+rVV10 can choose the wrong magnetic order, or give one to a crystal that really has none."], "caution": "The crystal's structure or ground state is in some doubt; see the notes after the results.", "values": {"sites": {"Co1": {"Vzz_1e21_V_per_m2": 12.6, "asymmetry": 0.62, "Vzz_axis": "at 59° to its shortest bond (to O)", "isotope": "59Co", "quadrupole_coupling_size_MHz": 128, "highest_NQR_line_MHz": 26.4}, "Co2": {"Vzz_1e21_V_per_m2": -12.9, "asymmetry": 0.42, "Vzz_axis": "at 76° to its shortest bond (to O)", "isotope": "59Co", "quadrupole_coupling_size_MHz": 131, "highest_NQR_line_MHz": 27.5}, "Co3": {"Vzz_1e21_V_per_m2": 12.6, "asymmetry": 0.64, "Vzz_axis": "at 59° to its shortest bond (to O)", "isotope": "59Co", "quadrupole_coupling_size_MHz": 128, "highest_NQR_line_MHz": 26.3}, "Co4": {"Vzz_1e21_V_per_m2": 11.6, "asymmetry": 0.73, "Vzz_axis": "at 55° to its shortest bond (to O)", "isotope": "59Co", "quadrupole_coupling_size_MHz": 118, "highest_NQR_line_MHz": 23.9}, "Co5": {"Vzz_1e21_V_per_m2": 12.7, "asymmetry": 0.61, "Vzz_axis": "at 59° to its shortest bond (to O)", "isotope": "59Co", "quadrupole_coupling_size_MHz": 129, "highest_NQR_line_MHz": 26.5}, "Fe": {"Vzz_1e21_V_per_m2": 4.86, "asymmetry": 0.38}, "O1": {"Vzz_1e21_V_per_m2": -2.68, "asymmetry": 0.35, "isotope": "17O", "quadrupole_coupling_size_MHz": 1.66, "highest_NQR_line_MHz": 0.487}, "O2": {"Vzz_1e21_V_per_m2": -2.64, "asymmetry": 0.1, "isotope": "17O", "quadrupole_coupling_size_MHz": 1.64, "highest_NQR_line_MHz": 0.49}, "O3": {"Vzz_1e21_V_per_m2": -2.66, "asymmetry": 0.09, "isotope": "17O", "quadrupole_coupling_size_MHz": 1.65, "highest_NQR_line_MHz": 0.493}, "O4": {"Vzz_1e21_V_per_m2": 2.57, "asymmetry": 0.74, "isotope": "17O", "quadrupole_coupling_size_MHz": 1.59, "highest_NQR_line_MHz": 0.439}, "O5": {"Vzz_1e21_V_per_m2": -4.82, "asymmetry": 0.69, "isotope": "17O", "quadrupole_coupling_size_MHz": 2.98, "highest_NQR_line_MHz": 0.83}, "O6": {"Vzz_1e21_V_per_m2": -2.65, "asymmetry": 0.09, "isotope": "17O", "quadrupole_coupling_size_MHz": 1.64, "highest_NQR_line_MHz": 0.492}, "O7": {"Vzz_1e21_V_per_m2": -2.65, "asymmetry": 0.09, "isotope": "17O", "quadrupole_coupling_size_MHz": 1.64, "highest_NQR_line_MHz": 0.491}, "O8": {"Vzz_1e21_V_per_m2": -3.17, "asymmetry": 0.25, "isotope": "17O", "quadrupole_coupling_size_MHz": 1.96, "highest_NQR_line_MHz": 0.582}, "O9": {"Vzz_1e21_V_per_m2": -3.01, "asymmetry": 0.36, "isotope": "17O", "quadrupole_coupling_size_MHz": 1.86, "highest_NQR_line_MHz": 0.546}, "O10": {"Vzz_1e21_V_per_m2": -2.65, "asymmetry": 0.1, "isotope": "17O", "quadrupole_coupling_size_MHz": 1.64, "highest_NQR_line_MHz": 0.492}}}, "structure": {"cell": {"a": 4.893, "b": 7.398, "c": 8.904, "alpha": 78.99, "beta": 84.6, "gamma": 71.42}, "sites": [["Co", "1a", 0, 0, 0], ["Co", "2i", 0.1018, 0.299, 0.4977], ["Co", "2i", 0.2, 0.6, 1], ["Co", "2i", 0.2972, 0.9016, 0.5013], ["Co", "2i", 0.4, 0.2, 0], ["Fe", "1h", 0.5, 0.5, 0.5], ["O", "2i", 0.0307, 0.0773, 0.6057], ["O", "2i", 0.0739, 0.2234, 0.894], ["O", "2i", 0.1264, 0.3767, 0.1058], ["O", "2i", 0.1662, 0.5222, 0.392], ["O", "2i", 0.2117, 0.6857, 0.6103], ["O", "2i", 0.2739, 0.8233, 0.8942], ["O", "2i", 0.3262, 0.9766, 0.106], ["O", "2i", 0.3777, 0.1198, 0.3931], ["O", "2i", 0.4266, 0.2764, 0.6059], ["O", "2i", 0.4738, 0.4234, 0.8939]], "relaxed_in": "r²SCAN+U+rVV10 (U = 2.3 eV on Co and 2.5 eV on Fe)", "starting_structure": "a calculated one from the Materials Project"}, "ground_state": {"method": "r²SCAN+U+rVV10", "program": "dft", "energy_above_hull_meV_per_atom": 220, "magnetic_order": "antiferromagnetic"}, "notes_on_the_results": {"notes": ["By Löwdin's projections, Co1's d orbitals hold 7.05 electrons, and dxy + dx²−y² − (dxz + dyz)/2 − dz² is +0.33, with z along the axis of Vzz; Co2's d orbitals hold 7.09 electrons, and dxy + dx²−y² − (dxz + dyz)/2 − dz² is −0.43, with z along the axis of Vzz; Co5's d orbitals hold 7.05 electrons, and dxy + dx²−y² − (dxz + dyz)/2 − dz² is +0.33, with z along the axis of Vzz. These counts move charge from anions to cations, so they compare only between sites with like neighbours, and to about 0.03 electron. A positive imbalance makes Vzz more positive, but uneven p orbitals, which aren't counted, often outweigh it.", "The remaining notes are on the crystal's structure and ground state.", "The electrons with a U may settle in several states, and this is the lowest that a search found in this cell."]}, "run_times": {"this_property": ["r²SCAN+U+rVV10 single point with electric field gradients (60 atoms, 96 k-points, spin-polarised): 8.3 min on 16 vCPUs (AMD EPYC).", "r²SCAN+U+rVV10 single point (60 atoms, 96 k-points, spin-polarised): 13 min on 16 vCPUs (AMD EPYC).", "Together these used 5.8 vCPU-hours."]}}